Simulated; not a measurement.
{"formula": "Ba3AlO4F", "space_group": "Pnma", "property": "surface energy and band edges", "of": {"face": "(0 1 0)", "termination": "Ba, with O at 0.33 Å beneath it as cut"}, "method": {"name": "r²SCAN on a slab, with HSE06 for the band edges that are marked so", "program": "dft", "known_error": "In our tests on ten faces, ionisation energies were on average 0.4 eV off in HSE06 and 0.8 in r²SCAN, and up to 1.1 and 1.7 too low (MgO), and seven faces' affinities 0.3 and 0.4 eV off on average, and up to 0.9 and 1.2; the surface energy is untested."}, "notes": ["The cut breaks 21.1 Ba–O (2.68 to 3.20 Å) and 5.3 Ba–F (2.89 Å) bonds per nm², for the two new faces together.", "The slab is bare and stoichiometric. A learned potential (PET-OMat) chose its cut and starting positions, from which r²SCAN relaxed it, with its middle held. A reconstruction may have been missed.", "The remaining notes are on the crystal's structure and ground state.", "The gap in r²SCAN is typically 20 to 30% too narrow, by our tests."], "values": {"surface_energy_J_per_m2": 0.62, "ionisation_energy_eV": 3.41, "electron_affinity_eV": -1.37, "ionisation_energy_hse06_eV": 4.06, "electron_affinity_hse06_eV": -1.7, "tensile_surface_stress_averaged_over_directions_N_per_m": 1.4, "outer_atoms_move_out_from_slab_middle_A": {"Ba": -0.14}}, "structure": {"cell": {"a": 10.441, "b": 8.136, "c": 7.259}, "sites": [["Ba", "4c", 0.035, 0.25, 0.0993], ["Ba", "8d", 0.1673, 0.0249, 0.6001], ["Al", "4c", 0.3976, 0.25, 0.8104], ["O", "4c", 0.2324, 0.25, 0.8704], ["O", "4c", 0.4898, 0.25, 0.0153], ["O", "8d", 0.0717, 0.5655, 0.1936], ["F", "4c", 0.2716, 0.25, 0.3372]], "relaxed_in": "r²SCAN", "starting_structure": "a guess, made by putting other elements into another crystal's structure, and relaxing or resizing it with learned potentials", "slab": {"atoms": 108, "thickness_A": 24.4, "surface_cell": {"a": 7.26, "b": 10.44, "gamma": 90.0}}}, "ground_state": {"method": "r²SCAN", "program": "dft", "energy_above_hull_meV_per_atom": 0, "magnetic_order": "none"}, "notes_on_the_results": {"notes": ["The slab's lowest empty level lies 1.7 eV below the crystal's conduction band. It isn't counted as a state of the face, since it is bound by under 0.7 eV, if at all, and so probably spreads into the vacuum."]}, "run_times": {"this_property": ["The learned potential PET-OMat, first guess at the structure, which DFT may not use (36 atoms): 7 s on 4 vCPUs (AMD EPYC).", "The learned potential PET-OMat, screening and relaxations of candidate slabs, 3 runs (at most 128 atoms): from 96 s (1 face) to 9.1 min (12 faces) on 16 vCPUs (AMD EPYC), summing to 13 min.", "r²SCAN relaxation in a fixed cell, 8 runs (cell with vacuum): from 18 s (36 atoms, 6 k-points, 6 steps) to 59 s (108 atoms, 4 k-points, 6 steps) on 16 vCPUs (AMD EPYC), summing to 5.0 min.", "r²SCAN single point, 9 runs (cell with vacuum): from 13 s (36 atoms, 9 k-points) to 39 s (108 atoms, 4 k-points) on 16 vCPUs (AMD EPYC), summing to 3.7 min.", "r²SCAN single point, 6 runs (36 atoms): from 24 s (18 k-points) to 53 s (9 k-points, cell with vacuum) on 4 vCPUs (AMD EPYC), summing to 3.2 min.", "r²SCAN single point with band energies, 4 runs (cell with vacuum): from 47 s (72 atoms, 9 k-points, bands at 16 k-points) to 1.7 min (108 atoms, 4 k-points, bands at 12 k-points) on 16 vCPUs (AMD EPYC), summing to 5.0 min.", "r²SCAN single point with band energies, 2 runs (36 atoms, bands at 1 k-point): 19 s (12 k-points) and 23 s (18 k-points) on 4 vCPUs (AMD EPYC).", "HSE06 single point with band energies (36 atoms, 12 k-points, bands at 3 k-points): 33 s on 16 vCPUs (AMD EPYC).", "HSE06 single point, 4 runs (4 k-points, cell with vacuum): from 33 s (36 atoms) to 2.3 min (72 atoms) on 16 vCPUs (AMD EPYC), summing to 4.7 min.", "Together these used 8.7 vCPU-hours.", "These runs were for 4 cuts of its faces together."]}}